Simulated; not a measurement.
{"formula": "Ti2V2Al", "space_group": "I4/mmm", "property": "optical response and colour of a metal", "method": {"name": "r²SCAN", "program": "dft", "known_error": "In our tests on 21 metals, its reflectance near 633 nm missed the measured one by 4 percentage points in the median, but by 19 to 28 in copper, TiN and AuAl₂, and in an earlier test by 38 in VN."}, "notes": ["The spectrum is that of independent particles, without local fields or spin–orbit coupling. The free electrons' damping isn't calculated, but taken as 0.1 eV. The transitions between bands are smeared by 0.1 eV, and their lifetimes, which would smooth peaks and dips, are left out.", "A reflectance is a flat surface's at normal incidence, and the colour is that of its mirror reflection in daylight. They and ε are means over polarisations. The film is free-standing and has that mean ε, and the sunlight is AM1.5G. The sphere is far smaller than the wavelength, and a value for a range is a mean over photon energy. The dip is the lowest clear local minimum from 390 to 750 nm, and its place is only rough.", "These are the figures of the magnetic order that is given, and can change much with that order. The plasma energy and colour can be far off if the moments are false. Its magnetic order, with its orbitals, has less symmetry than the structure, and so adds to any difference between polarisations. Domains, or warmth, would average that part out.", "The lowest plasmon is taken as the first energy at which ε₁ rises through zero with an ε₂ under 2, or under 5 if that zero is sharp. The strongest peak of energy loss can lie far higher. Over 8 eV ε₁ often grazes zero, so the plasmon can be many eV wide, and another zero could have counted. Its energy hasn't been tested against measurement.", "The remaining notes are on the crystal's structure and ground state.", "r²SCAN can give a metal moments that are too large, or that the real one lacks, and can choose the wrong order."], "caution": "The crystal's structure or ground state is in some doubt; see the notes after the results.", "values": {"unscreened_plasma_energy_of_free_electrons_eV": 3.18, "polarisation_of_plasmon_and_onset": "across c", "lowest_plasmon_eV": 16.82, "interband_onset_eV": null, "reflectance_percent": {"450 nm": 51, "550 nm": 56, "633 nm": 56, "650 nm": 56}, "permittivity_at_633_nm": {"ε1": 5.5, "ε2": 28}, "dip_in_reflectance": {"wavelength_nm": 430, "reflectance_percent": 50}, "interband_ε2": {"0.5 eV": 43, "0.75 eV": 35, "1 eV": 33, "1.25 eV": 32, "1.5 eV": 31, "2 eV": 28, "3 eV": 19, "5 eV": 6.4}, "colour_CIELAB": {"L*": 80, "a*": -1, "b*": 4, "C*": 4}, "sunlight_absorbed_by_an_opaque_piece_percent": 43, "daylight_through_a_10_nm_film_percent": 18, "width_of_hyperbolic_range_eV": null, "absorption_of_a_small_sphere_in_water_um2_per_um3": {"400 to 700 nm": 12, "700 to 1350 nm": 4.1}, "mean_interband_ε2_from_800_to_2500_nm": 34}, "structure": {"cell": {"a": 3.144, "c": 15.578}, "sites": [["Ti", "4e", 0, 0, 0.3928], ["V", "4e", 0, 0, 0.2052], ["Al", "2a", 0, 0, 0]], "relaxed_in": "r²SCAN", "starting_structure": "a guess, made by putting other elements into another crystal's structure, and relaxing or resizing it with learned potentials"}, "ground_state": {"method": "r²SCAN", "program": "dft", "energy_above_hull_meV_per_atom": 40, "magnetic_order": "antiferromagnetic"}, "notes_on_the_results": {"notes": ["The free electrons' plasma energy is 3.18 eV (3.7 across c and 1.9 along c). The plasmon is given for light polarised across c, where the crystal conducts best. That polarisation's ε₁ first rises through zero at 0.71 eV, but with an ε₂ of 39 that is too damped to count as a plasmon. The lowest zero that is sharp, or has little loss, is the plasmon at 16.82 eV.", "Up to 8 eV, the mean ε₂ of the transitions between bands has a local peak of 7.9 at 6.8 eV. For light polarised across c, the ε₂ of the transitions between bands is already over 1 at 0.3 eV, the lowest energy that is looked at, so no onset is given. A clear window, in which it stays under 1 just above the plasmon, is looked for only where the plasmon lies under 5 eV.", "At 633 nm, depending on the polarisation, it reflects 54% across c and 60% along c, a contrast of 6 points.", "The absorption of a small sphere of it in water has no strong, clear peak between 0.5 and 5 eV, but rises to 75 μm² per μm³ by 5 eV. The sphere's plasmon needs ε₁ near −3.5 and a small ε₂.", "From 0.48 eV to 1.08 eV, ε₁ is negative for one polarisation and positive for another, and that is the widest of several such stretches. But to count as hyperbolic it has to be larger in size than ε₂ in both, and no such range is 0.05 eV wide. Within that stretch it comes nearest at 0.68 eV, where ε is −1.9 + 39i across c and 14 + 37i along c.", "The order of its spins splits polarisations that the structure makes alike, so its contrast between polarisations and any hyperbolic range may owe something to that order, and aren't given as values.", "The remaining notes are on the crystal's structure and ground state.", "In its magnetic order, a distortion strains the crystal by up to 1.0%, which is averaged out in the structure that is given."]}, "run_times": {"this_property": ["r²SCAN single point with independent-particle optics (10 atoms, 576 k-points, 143 bands, k·p interpolation between the k-points, spin-polarised): 90 s on 16 vCPUs (AMD EPYC)."]}}